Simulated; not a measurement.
{"formula": "Ca4BiS2", "space_group": "Cmcm", "property": "orbital make-up of the electronic states", "method": {"name": "r²SCAN+rVV10, with Löwdin's projections of the states", "program": "our DFT code", "known_error": "In our tests on 61 crystals, our DFT code and VASP agreed within 0.05 eV on a centre and 1 point on a share nine times in ten, but another choice of orbitals often changes a share by 10 to 60% of itself, and typically moves a centre by 0.1 eV, or by 0.3 for an early metal's d and 0.7 for a metal's p."}, "notes": ["Our DFT code projects the states on free atoms' orbitals, made orthogonal by Löwdin's method, and our own script averages over energy, so counts and shares are approximate.", "A shell's centre is the mean energy of the middle 80% of its filled states, over all its element's atoms, and its marks are the means around their 10% and 90% points. Its count includes its share of the bonds, so a formally empty shell has one too.", "Energies are from the valence-band top, and states are counted down to −17 eV. A shell may have gaps between its marks, so its centre is a mean and needn't be a level. Weight in a distant band can pull a mark far out, and the centre too.", "The shares of the highest filled and the lowest empty state are means over any states that are degenerate with them. Those within 0.3 eV can differ, since a flatter band nearby can outweigh that state.", "The rest of the states lies in shells that aren't named, such as most elements' outer s, or in no orbital, as between the atoms. Most metals' empty p shells aren't projected on, so their neighbours' counts and shares take in part of that weight.", "The empty d shell of Ca is projected on for the shares, and not for the counts.", "The d shell of Ca is wide enough to take in part of the neighbours' states, so its weight in the filled states can be too high.", "These states are calculated without spin–orbit coupling, which would split Bi 6p.", "The remaining notes are on the crystal's structure and ground state.", "Without spin–orbit coupling, the gap in r²SCAN+rVV10 of a compound of Pb, Bi or Po can be far wider than the real one, as it is in PbTe and Bi₂Te₃.", "r²SCAN+rVV10 can choose the wrong magnetic order, or give one to a crystal that really has none."], "caution": "The crystal's structure or ground state is in some doubt; see the notes after the results.", "values": {"filled_shells": {"Bi 6s": {"electrons_per_atom": 1.8, "centre_eV": -10.53, "lower_mark_eV": -10.7, "upper_mark_eV": -9.8}, "Bi 6p": {"electrons_per_atom": 4.9, "centre_eV": -1.96, "lower_mark_eV": -3.0, "upper_mark_eV": -0.9}, "S 3p": {"electrons_per_atom": 5.4, "centre_eV": -4.18, "lower_mark_eV": -4.9, "upper_mark_eV": -3.4}}, "shares_within_0.3_eV_of_the_valence_band_top_percent": {"Ca 3d": 54, "Bi 6p": 15, "S 3p": 3, "Bi 6s": 1, "the rest": 27}, "shares_within_0.3_eV_of_the_conduction_band_bottom_percent": {"Ca 3d": 85, "Bi 6p": 1, "S 3p": 1, "the rest": 13}, "shares_of_the_highest_filled_state_percent": {"Ca 3d": 51, "Bi 6p": 11, "S 3p": 5, "Bi 6s": 1, "the rest": 32}, "shares_of_the_lowest_empty_state_percent": {"Ca 3d": 82, "S 3p": 1, "Bi 6s": 1, "the rest": 17}}, "structure": {"cell": {"a": 4.236, "b": 13.326, "c": 13.654}, "sites": [["Ca", "4a", 0, 0, 0], ["Ca", "4c", 0, 0.4337, 0.25], ["Ca", "8f", 0, 0.2661, 0.6199], ["Bi", "4c", 0, 0.1096, 0.25], ["S", "8f", 0, 0.367, 0.0554]], "relaxed_in": "r²SCAN+rVV10", "starting_structure": "a calculated one from the Alexandria database"}, "ground_state": {"method": "r²SCAN+rVV10", "program": "our DFT code", "energy_above_hull_meV_per_atom": 78, "magnetic_order": "antiferromagnetic"}, "notes_on_the_results": {"notes": ["The remaining notes are on the crystal's structure and ground state.", "The ground state's band edges weren't searched for again with spin–orbit coupling, so its gap with that may be too wide."]}, "run_times": {"this_property": ["Our DFT code, r²SCAN+rVV10 single point with density of states, 2 runs (28 atoms, 63 k-points, 260-point k-mesh for the density of states, spin-polarised): 4.6 min each on 16 vCPUs (Intel Xeon).", "Of these, the runs added for the analysis of the shells (methods run: r²SCAN+rVV10) used 74 vCPU-minutes.", "Of these, the runs added for the analysis of the band edges (methods run: r²SCAN+rVV10) used 74 vCPU-minutes.", "A calculation may also rest on runs that weren't added for it."]}}